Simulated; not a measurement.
{"property": "binding of a point defect to a dislocation", "host": "GaP", "host_structure": "zinc-blende", "dislocation": "perfect 60° dislocation", "burgers_vector": "1/2⟨110⟩, 3.86 Å long", "line": "⟨110⟩", "glide_plane": "{111}", "core": "P core", "form": "glide set, with a 5/7 ring and a single period (rings as seen along the line)", "defect": "Te in place of P", "series": ["Substitutes for P, and its vacancy, at the perfect 60° dislocation (P core) in GaP, by defect", "Te in place of P at the dislocations of GaP, by dislocation"], "definition": "The defect's energy in the perfect crystal less that at its best place found at the core, each over the same cell without it, so that a positive value means attraction. The defect is defined by the atoms added and removed, and may take any shape. The main value has the Fermi level at the middle of each method's own gap, and on each side the charge that HSE06 makes stable there, among those found. The cores' own bands keep their filling.", "cell": "A periodic cell of 576 atoms, 15.4 Å long along the line, has two straight dislocations of opposite sign. Each lies 19 Å from the nearest other, and the cell was strained to cancel its mean stress, except along the line. They were begun undissociated, and the cell is too small for widely split partials. The two cores are chemically unlike, and can carry opposite charges, which shifts each one's electrostatic potential. One dislocation takes the defect.", "method": "Plane-wave PAW DFT in our DFT code, at 0 K, with no vibrations or spin–orbit coupling. Every run has a cutoff of 330 eV (the middle of its fade, and below the program's default for many elements) and Gaussian smearing of 0.01 eV. r²SCAN relaxed the structures, at its own lattice. The values in HSE06 and a dielectric-dependent r²SCAN hybrid (10.7% exact exchange, which is 1/ε∞ in r²SCAN) are single points on those. Each supercell's energy follows our DFT code's search for lower electronic states, magnetic ones included. The reference is a perfect supercell of 576 atoms with the same length along the line. Forces are under 0.02 eV/Å, at the k-point (¼, ¼, ¼). Charged cells have Kumagai and Oba's correction, with r²SCAN's static permittivity (a mean of 11.4), and the two cells are aligned by the potential at the atoms farthest from the cores. A charge counts only where our own test finds its carriers bound to the defect, and not spread through the cell or along a core. A carrier that only a hybrid's own relaxation would trap is missed.", "search": "At the core the learned potential PET-MAD made 57 relaxations, from unlike sites and from random leaps. At each charge of the main search another learned potential relaxed 37 starts. DFT relaxed 14 structures: the lowest of those and some sites picked for their strain or bonding, and at other charges its own lowest and some with a bond opened. The perfect crystal was searched likewise, with 5 in DFT.", "known_errors": "This kind of calculation missed its small check against measurements. In Si, r²SCAN binds neutral O 44% and neutral B 90% more strongly than measured, and neutral Au 53% more weakly, though measurements average over sites. A weaker check of sites, mostly against images of nitride alloys, passed with 9 of 10: in eight cases in GaN, AlN and diamond (four from one experiment) r²SCAN puts the solute on the observed side of the core, as its size alone would, and in GaN it picks the dislocation that gathers more Al, but not the one that gathers more Mg. Binding energies in other hosts, and the charge levels, are unchecked. In 15 repeats, a cell with 1.8 times the atoms changed r²SCAN's binding by 0.025 eV (3%) on average, and by up to 0.08 eV (20%) for a charged dopant in GaAs. In 5, a longer line changed it by 0.016 eV (1%) on average. In 29 random cases, two searches from different seeds, one twice as wide and neither with exchanges of atoms, gave main values within 0.05 eV in 25. For a vacancy and an interstitial in SiC they differed by 0.6 and 0.7 eV (19 and 66%). In 6 cases the energy at some charge differed by over 0.1 eV, so the other charges and the levels are less sure. On 67 bindings in 14 semiconductors, r²SCAN in VASP differed by 0.024 eV (2%) on average, and at most by 0.18 eV (43%), for Cu in InP. That leaves out five in which VASP ended in another spin state, and those in which it gave no value. In 58 tests of r²SCAN, PBEsol and RPBE on small cells, these settings gave forces within 0.5% of those at 600 eV with the default cores.", "doubts": ["A charged defect's binding here includes the electrostatic potential of a charged line, which depends on the distance to the other core, and in a real crystal on its screening."], "charge": {"at_the_core": 1, "in_the_perfect_crystal": 1}, "binding_energy_eV": {"r²SCAN": 0.59, "HSE06": 0.58, "dielectric-dependent r²SCAN hybrid": 0.6}, "agreement": "All find attraction. They span 0.02 eV, or 3% of their mean size.", "by_charge": {"+1": {"r²SCAN at the core": "4 Ga at 2.67–2.83 Å, 0.0 μB", "r²SCAN in the perfect crystal": "4 Ga at 2.64–2.65 Å, 0.0 μB", "binding_eV": {"r²SCAN": 0.59, "HSE06": 0.58}}, "0": {"r²SCAN at the core": "leaves electrons in a band", "r²SCAN in the perfect crystal": "leaves electrons in a band"}, "−1": {"r²SCAN at the core": "leaves electrons in a band", "r²SCAN in the perfect crystal": "3 Ga at 2.61 Å, 0.0 μB, and metastable, as freeing carriers to a band gains 0.31 eV"}}, "charge_levels": {"about": "Transitions between the charges that count, in eV above the perfect crystal's valence edge, so with no shallow, hydrogen-like ones. HSE06 has only the charges that r²SCAN makes stable, or nearly so, in or near its gap, at the core or in the crystal. The core's are given only within the window in which the clean core stays neutral, as judged by the clean array's bands and by opening or forming a bond to trap two carriers, with like trials of one. Here it's narrowed by a deeper trap, which separate runs found by relaxing a guest's charged form without the guest.", "r²SCAN": {"crystal's_gap": 1.85, "in_the_perfect_crystal": "none found", "window": [0.46, 1.11], "at_the_core": "none found", "binding_eV_with_the_Fermi_level_at_the_window's_ends": [0.59, 0.59]}, "HSE06": {"crystal's_gap": 2.23, "in_the_perfect_crystal": "none found", "window": [0.76, 1.51], "at_the_core": "none found", "binding_eV_with_the_Fermi_level_at_the_window's_ends": [0.58, 0.58]}}, "by_place": {"about": "r²SCAN's binding at each unlike place that it relaxed, with the charge +1 there and in the perfect crystal.", "columns": ["x from the core's middle (Å)", "y", "the clean site's volume (% over the crystal's)", "nearest atoms", "binding (eV)"], "rows": [[-1.3, 3.0, 9.1, "4 Ga at 2.67–2.83 Å", 0.59], [2.3, 3.0, 7.0, "4 Ga at 2.66–2.74 Å", 0.5], [-4.2, -0.1, 0.2, "3 Ga at 2.60–2.62 Å", 0.49], [4.0, -0.2, -1.1, "3 Ga at 2.59–2.64 Å", 0.44], [0.8, -0.2, 6.5, "1 P + 2 Ga at 2.49–2.62 Å", 0.41], [10.0, 9.5, 0.2, "4 Ga at 2.64–2.65 Å", -0.02, "between the dislocations"], [-1.0, -0.2, -6.0, "1 P + 3 Ga at 2.50–2.66 Å", -0.11], [-0.8, -3.5, -7.8, "4 Ga at 2.56–2.65 Å", -0.22]]}, "structures_in_r²SCAN": {"about": "Of the main states. Atoms are given in Å from the guest, with z along the line, and at the core y normal to {111}. The crystal's nearest neighbours are 2.36 Å apart. A Löwdin charge depends on its basis, and suits only a comparison of the two places.", "clean_core": {"period_ang": 3.86, "in_7.71_ang_of_line": {"rings_of_3_4_5_or_7_atoms": {"5": 2, "7": 6}, "atoms_without_their_four_usual_neighbours": {"P bonded to 2 Ga and 1 P": 2, "P bonded to 3 Ga and 1 P": 2}}, "shortest_and_longest_bonds_ang": {"Ga–P": [2.29, 2.52], "P–P": [2.21, 2.21]}, "least_and_greatest_bond_angle_deg": [85, 137]}, "at_the_core": {"ang_from_the_core's_middle": 3.3, "side": "away from the extra half-plane (stretched)", "clean_site's_Voronoi_volume_percent_over_the_crystal's": 9.1, "clean_site's_neighbours": {"Ga": 4}, "electron's_potential_energy_at_the_clean_site_over_the_far_atoms'_eV": -0.12, "nearest_atoms": "4 Ga at 2.67–2.83 Å", "ang_off_its_site": 0.08, "host_atoms_that_moved_over_0.3_bonds": 0, "Lowdin_charge_e": 0.26, "moment_added_to_the_cell_muB": 0.0, "charge_correction_eV": 0.06, "atoms": ["Te 0.00 0.00 0.00", "Ga -1.31 0.95 2.12", "Ga -1.33 0.95 -2.12", "Ga -0.81 -2.61 -0.08", "Ga 2.69 0.86 0.17", "P 0.19 -3.34 1.92", "P -0.07 0.03 -3.88", "P -0.07 0.03 3.90", "P 0.23 -3.34 -2.01", "P 2.10 -3.25 -0.83", "P -1.10 3.31 -1.92", "P -1.10 3.31 1.97", "P 2.37 3.24 0.12", "P -3.59 0.16 1.91", "P 3.68 0.02 -1.78", "P -3.60 0.15 -1.97"]}, "in_the_perfect_crystal": {"nearest_atoms": "4 Ga at 2.64–2.65 Å", "ang_off_its_site": 0.0, "host_atoms_that_moved_over_0.3_bonds": 0, "Lowdin_charge_e": 0.32, "moment_added_to_the_cell_muB": 0.0, "charge_correction_eV": 0.07, "atoms": ["Te 0.00 0.00 0.00", "Ga -1.25 0.88 2.15", "Ga -1.25 0.88 -2.15", "Ga 2.49 0.88 0.00", "Ga 0.00 -2.65 0.00", "P 0.01 -0.01 3.90", "P 0.01 -0.01 -3.90", "P 3.39 -0.01 1.96", "P 3.39 0.00 -1.96", "P 1.13 -3.19 1.96", "P 1.13 -3.19 -1.96", "P 2.25 3.20 0.00", "P -2.27 -3.19 0.00", "P -3.39 0.00 -1.95", "P -3.40 0.00 1.95", "P -1.13 3.20 1.95", "P -1.13 3.20 -1.95"]}}, "run_times": ["r²SCAN relaxation of the host alone in the dipole's cell, with a search for lower electronic states, in our DFT code (576 atoms): 45 s on one H100.", "a search of a defect's sites and shapes, with the learned potential PET-MAD, 2 runs (576 atoms): 137 to 239 s each on 16 vCPUs (AMD EPYC 9755, Intel Xeon).", "r²SCAN relaxation of the defect in the dipole's cell, with a search for lower electronic states, in our DFT code, 14 runs (576 atoms): 47 to 146 s each on one H100.", "relaxations with a learned potential, and not DFT, 7 runs (576 atoms): 5 to 8 s each on one shared H100.", "HSE06 single point of the defect in the dipole's cell, with a search for lower electronic states, in our DFT code (576 atoms): 112 s on one H100.", "HSE06 single point of the host alone in the dipole's cell, with a search for lower electronic states, in our DFT code (576 atoms): 85 s on one H100.", "r²SCAN relaxation of carriers that the clean core traps, in the dipole's cell, with a search for lower electronic states, in our DFT code, 8 runs (576 atoms): 46 to 149 s each on one H100.", "r²SCAN relaxation of the host after the guest has left, in the dipole's cell, with a search for lower electronic states, in our DFT code, 2 runs (576 atoms): 64 s each on one H100.", "HSE06 single point of carriers that the clean core traps, in the dipole's cell, with a search for lower electronic states, in our DFT code, 2 runs (576 atoms): 87 to 97 s each on one H100.", "dielectric-dependent r²SCAN hybrid single point of the defect in the dipole's cell, with a search for lower electronic states, in our DFT code (576 atoms): 129 s on one H100.", "dielectric-dependent r²SCAN hybrid single point of the host alone in the dipole's cell, with a search for lower electronic states, in our DFT code (576 atoms): 116 s on one H100.", "r²SCAN relaxation of the host alone in the perfect supercell, with a search for lower electronic states, in our DFT code (576 atoms): 35 s on one H200.", "r²SCAN relaxation of the defect in the perfect supercell, with a search for lower electronic states, in our DFT code, 5 runs (576 atoms): 46 to 121 s each on one H100.", "HSE06 single point of the defect in the perfect supercell, with a search for lower electronic states, in our DFT code, 2 runs (576 atoms): 105 to 114 s each on one H100.", "HSE06 single point of the host alone in the perfect supercell, with a search for lower electronic states, in our DFT code (576 atoms): 79 s on one H200.", "dielectric-dependent r²SCAN hybrid single point of the defect in the perfect supercell, with a search for lower electronic states, in our DFT code (576 atoms): 134 s on one H100.", "dielectric-dependent r²SCAN hybrid single point of the host alone in the perfect supercell, with a search for lower electronic states, in our DFT code (576 atoms): 112 s on one H200."]}